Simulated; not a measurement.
{"material": "NbCrN on Ge(001)", "family": "metallic compounds on silicon and germanium", "design": {"semiconductor": "Ge", "face": "(001)", "contact": "NbCrN"}, "name": "NbCrN on Ge(001)", "semiconductor": "Ge", "semiconductor_face": "(001)", "contact": "NbCrN", "contact_structure": "relaxed from COD 1528599", "contact_space_group": "P4/nmm", "spin": "none, so any magnetic order is left out", "terminating_element": null, "segregated_element": null, "method": "Periodic cells of alternating semiconductor and contact, each with two interfaces and its own orientation of the contact, which takes the strain. The learned potential PET-MAD chose each cell's endings and arrangement. Our DFT code then relaxed all but the semiconductor's middle in r²SCAN (PAW, 480 eV). A barrier joins r²SCAN's Fermi level to the bulk's HSE06 band edges through the electrostatic potential in that middle, with spin–orbit coupling in the valence edge. It and the interface energy are means of the cell's two interfaces. The interface energy is against the bulk semiconductor and the strained contact, whose strain energy is the learned potential's, at the chemical potentials given, which are in the middle of any range that is left free, and against the pure element for any added atoms. That with no reservoir has each cell at the potentials that favour it least, of those that the two crystals allow. A relaxation has settled once its forces are under 0.12 eV/Å and the next step promises under 0.03 eV, or once they are under 0.35 eV/Å and two steps have gained under 0.03 eV.", "check_against_measurements": {"summary": "This method failed its comparison with measurements on such contacts. Against published barriers of 12 compound contacts on Si and Ge, half of them sputtered nitrides and most with one reading, it was 0.30 eV off (root mean square). The difference between two contacts was 0.36 eV off, which is worse than the 0.26 eV of predicting none, and had the right sign in only 7 of 18 pairs that differ by 0.2 eV or more. Three of the nitrides, including the worst miss, had an amorphous layer at the interface, which the calculation lacks, but it fails without them too. SiGe and interface energies are unchecked. So these values are this method's, and aren't known to be a real contact's.", "properties": {}}, "known_limit": "In the comparison with measurements, six of the seven contacts on Ge whose electron barriers were calculated under 0.35 eV measure 0.49 to 0.60 eV. So a low calculated electron barrier on Ge, or a high one for holes, is probably not a real contact's.", "notes": ["with one cell, the barrier is that of the arrangement found, and another search could give a different one", "every interface is clean and at 0 K; the search lets the outer 3 to 4 Å of each crystal mix, which for a reactive metal can take up most or all of the contact, as that may be only 11 Å thick", "the search is short and can miss the lowest arrangement, and the barriers have no image lowering or band bending", "the k-mesh is shifted to leave out the zone's centre, so states at a band's very edge aren't sampled; a negative barrier means that the Fermi level lies in the band, and its size is rough", "VASP supplied the band edges' small steps from the k-mesh to the true extrema, and the spin–orbit shift"], "electron_barrier_eV": 0.55, "hole_barrier_eV": 0.11, "hse06_band_gap_eV": 0.65, "interface_energy_J_per_m2": 0.62, "interface_energy_with_no_reservoir_J_per_m2": 2.75, "values_are": "means over the cells", "cells_without_a_result": 0, "barrier_standard_error_eV": 0.14, "barrier_standard_error_is": "from the 0.14 eV by which such a contact's cells usually scatter", "chemical_potentials_against_the_elements_eV": {"Ge": 0.0, "Nb": -0.89, "Cr": -0.89, "N": -0.89}, "cells": [{"contact_face": "(001)", "contact_strains_percent": [-0.6, -0.6], "area_angstrom2": 80.5, "formula": "Cr36Ge77N54Nb57", "electron_barrier_eV": 0.55, "hole_barrier_eV": 0.11, "interface_energy_J_per_m2": 0.62, "rough_electron_barriers_at_the_semiconductors_upper_and_lower_faces_from_the_field_in_its_middle_eV": [0.47, 0.63], "depth_of_the_deepest_atom_whose_bonding_differs_from_the_bulks_angstrom": 4.2, "k_mesh": [4, 4, 1], "largest_force_eV_per_angstrom": 0.077, "relaxation_settled": true, "thickest_mixed_layer_angstrom": 0.0, "contact_atoms": 147, "contact_atoms_over_3.6_angstrom_from_the_semiconductors": 111, "structure_from_the_learned_potential": {"lattice_angstrom": [[4.013, 8.027, 0.0], [-8.027, 4.013, 0.0], [3.943, -2.248, 42.074]], "species": ["Nb", "Nb", "Nb", "Nb", "Nb", "Nb", "Nb", "Nb", "Nb", "N", "N", "N", "N", "N", "N", "N", "N", "N", "N", "N", "N", "N", "N", "N", "N", "N", "N", "Nb", "Nb", "Nb", "Nb", "Nb", "Nb", "Nb", "Nb", "Nb", "Nb", "Ge", "Nb", "Ge", "Ge", "Ge", "Ge", "Ge", "Ge", "Ge", "Ge", "Ge", "Ge", "Ge", "Ge", "Ge", "Ge", "Ge", "Ge", "Ge", "Ge", "Ge", "Ge", "Ge", "Ge", "Ge", "Ge", "Ge", "Ge", "Ge", "Ge", "Ge", "Ge", "Ge", "Ge", "Ge", "Ge", "Ge", "Ge", "Ge", "Ge", "Ge", "Ge", "Ge", "Ge", "Ge", "Ge", "Ge", "Ge", "Ge", "Ge", "Ge", "Ge", "Ge", "Ge", "Ge", "Ge", "Ge", "Ge", "Ge", "Ge", "Ge", "Ge", "Ge", "Ge", "Ge", "Ge", "Ge", "Ge", "Ge", "Ge", "Ge", "Ge", "Ge", "Ge", "Ge", "Ge", "Ge", "Ge", "Nb", "Nb", "Nb", "Nb", "Nb", "Nb", "Nb", "Nb", "Nb", "Nb", "N", "N", "N", "N", "N", "N", "N", "N", "N", "N", "N", "N", "N", "N", "N", "N", "N", "N", "Nb", "Nb", "Nb", "Nb", "Nb", "Nb", "Nb", "Nb", "Nb", "Cr", "Cr", "Cr", "Cr", "Cr", "Cr", "Cr", "Cr", "Cr", "Cr", "Cr", "Cr", "Cr", "Cr", "Cr", "Cr", "Cr", "Cr", "Nb", "Nb", "Nb", "Nb", "Nb", "Nb", "Nb", "Nb", "Nb", "N", "N", "N", "N", "N", "N", "N", "N", "N", "N", "N", "N", "N", "N", "N", "N", "N", "N", "Nb", "Nb", "Nb", "Nb", "Nb", "Nb", "Nb", "Nb", "Nb", "Cr", "Cr", "Cr", "Cr", "Cr", "Cr", "Cr", "Cr", "Cr", "Cr", "Cr", "Cr", "Cr", "Cr", "Cr", "Cr", "Cr", "Cr"], "cartesian_positions_angstrom": [[-5.828, 5.253, -14.241], [-0.464, 2.578, -14.219], [-3.138, 3.908, -14.213], [-3.171, 10.576, -14.211], [-0.467, 9.227, -14.2], [-1.789, 6.597, -14.179], [-4.473, 7.947, -14.184], [2.188, 7.894, -14.183], [0.874, 5.273, -14.167], [-5.159, 9.923, -14.014], [0.198, 7.247, -14.012], [-2.473, 8.588, -13.977], [-5.149, 3.225, -13.958], [-7.847, 4.579, -13.939], [-6.492, 7.269, -13.903], [-3.803, 5.918, -13.903], [-1.136, 4.571, -13.895], [-2.464, 1.903, -13.906], [-5.834, 5.25, -12.102], [-3.219, 10.536, -11.995], [-0.485, 9.183, -11.966], [2.182, 7.848, -11.92], [-1.784, 6.641, -11.893], [0.914, 5.32, -11.875], [-4.422, 8.017, -11.87], [-3.149, 3.9, -11.83], [-0.451, 2.576, -11.742], [-5.21, 3.225, -11.668], [-7.787, 4.559, -11.588], [-3.824, 5.952, -11.604], [-2.511, 1.865, -11.575], [-1.137, 4.588, -11.52], [-6.418, 7.288, -11.517], [-2.442, 8.629, -11.363], [-5.151, 9.959, -11.196], [0.217, 7.25, -11.174], [-3.498, 3.88, -9.628], [-5.594, 5.576, -9.546], [-0.254, 2.501, -9.558], [-1.816, 10.416, -9.232], [-4.237, 11.758, -9.109], [-1.343, 5.305, -9.039], [1.298, 9.388, -9.032], [1.485, 6.673, -8.866], [-5.937, 8.203, -8.777], [-2.031, 7.88, -8.724], [0.06, 4.085, -7.227], [-0.056, 8.147, -7.177], [-4.001, 7.965, -7.176], [-4.548, 4.011, -7.118], [-7.168, 3.987, -6.909], [-0.028, 10.097, -5.643], [-4.042, 5.999, -5.693], [-3.98, 9.993, -5.708], [0.017, 2.034, -5.725], [0.014, 6.073, -5.712], [2.007, 6.02, -4.257], [-2.007, 2.007, -4.257], [-2.007, 6.02, -4.257], [-2.007, 10.033, -4.257], [-6.02, 6.02, -4.257], [2.007, 8.027, -2.838], [-2.007, 4.013, -2.838], [-2.007, 8.027, -2.838], [-6.02, 4.013, -2.838], [-6.02, 8.027, -2.838], [-4.013, 8.027, -1.419], [0.0, 0.0, -1.419], [0.0, 4.013, -1.419], [0.0, 8.027, -1.419], [-4.013, 4.013, -1.419], [-4.013, 10.033, 0.0], [0.0, 2.007, 0.0], [0.0, 6.02, 0.0], [0.0, 10.033, 0.0], [-4.013, 6.02, 0.0], [-2.007, 6.02, 1.419], [-2.007, 10.033, 1.419], [-6.02, 6.02, 1.419], [2.007, 6.02, 1.419], [-2.007, 2.007, 1.419], [-2.007, 8.027, 2.838], [-6.02, 4.013, 2.838], [-6.02, 8.027, 2.838], [2.007, 8.027, 2.838], [-2.007, 4.013, 2.838], [0.0, 4.013, 4.257], [0.0, 8.027, 4.257], [-4.013, 4.013, 4.257], [-4.013, 8.027, 4.257], [0.0, 0.0, 4.257], [0.066, 5.99, 5.692], [-0.018, 10.051, 5.714], [-4.035, 6.007, 5.664], [-4.002, 10.035, 5.695], [-0.057, 2.027, 5.682], [-1.981, 5.954, 7.019], [-6.076, 5.982, 7.064], [-2.03, 10.106, 7.155], [-2.038, 2.105, 7.181], [2.064, 5.988, 7.192], [-1.866, 7.968, 8.369], [-5.754, 7.896, 8.54], [2.073, 8.064, 8.563], [-6.201, 4.104, 8.658], [-2.196, 4.139, 8.747], [-3.705, 7.491, 9.888], [0.047, 8.14, 9.932], [-4.248, 4.626, 10.109], [-0.138, 0.268, 10.296], [-0.885, 5.592, 10.467], [1.105, 3.722, 10.661], [-1.199, 2.642, 10.689], [-0.903, 10.274, 10.769], [-3.464, 9.74, 10.882], [1.636, 6.328, 11.094], [-3.221, 6.982, 12.581], [0.752, 1.707, 12.64], [-4.555, 4.291, 12.774], [0.74, 8.365, 12.84], [3.508, 7.04, 13.013], [-0.573, 5.693, 13.065], [-5.877, 8.297, 13.087], [-1.918, 9.692, 13.146], [-1.881, 2.991, 13.22], [1.461, 6.382, 13.258], [-5.183, 6.287, 13.277], [-1.278, 7.662, 13.321], [-2.632, 5.043, 13.346], [-6.535, 3.78, 13.351], [-1.2, 0.985, 13.395], [0.143, 3.64, 13.452], [-3.881, 2.359, 13.462], [-3.891, 8.867, 13.485], [0.783, 8.343, 15.338], [3.476, 6.991, 15.356], [-0.542, 5.671, 15.373], [2.122, 4.339, 15.396], [-4.558, 4.33, 15.425], [-1.892, 9.699, 15.403], [0.792, 1.67, 15.431], [-3.224, 7.002, 15.461], [-1.879, 3.006, 15.431], [-5.22, 6.323, 15.632], [-1.228, 7.677, 15.636], [-6.561, 3.71, 15.635], [-2.582, 5.03, 15.648], [-1.207, 0.978, 15.641], [-3.891, 8.98, 15.673], [0.138, 3.652, 15.679], [-3.887, 2.329, 15.677], [1.463, 6.361, 15.672], [0.798, 1.661, 17.447], [-4.561, 4.34, 17.449], [-1.881, 2.999, 17.432], [3.469, 7.014, 17.409], [-1.884, 9.69, 17.426], [0.792, 8.346, 17.405], [2.132, 4.336, 17.429], [-3.221, 7.009, 17.463], [-0.545, 5.679, 17.417], [-5.227, 6.341, 18.699], [-2.548, 5.003, 18.695], [0.125, 3.668, 18.693], [-6.565, 3.664, 18.69], [-3.889, 2.327, 18.688], [-1.214, 0.987, 18.688], [-3.889, 9.02, 18.69], [-1.21, 7.678, 18.689], [1.463, 6.343, 18.687], [0.793, 1.659, 20.439], [-4.557, 4.332, 20.441], [-1.881, 2.997, 20.436], [3.469, 7.009, 20.432], [-1.881, 9.686, 20.436], [0.795, 8.348, 20.429], [2.13, 4.336, 20.437], [-3.219, 7.01, 20.442], [-0.542, 5.671, 20.435], [-5.227, 6.339, 20.747], [-2.55, 5.002, 20.744], [0.125, 3.663, 20.742], [-6.565, 3.665, 20.741], [-3.888, 2.326, 20.739], [-1.213, 0.988, 20.738], [-3.889, 9.015, 20.74], [-1.212, 7.677, 20.738], [1.463, 6.34, 20.738], [0.792, 1.659, 22.791], [-4.559, 4.334, 22.79], [-1.883, 2.996, 22.79], [3.468, 7.011, 22.784], [-1.883, 9.686, 22.784], [0.793, 8.349, 22.782], [2.129, 4.334, 22.789], [-3.221, 7.009, 22.788], [-0.546, 5.671, 22.786], [-5.228, 6.34, 23.099], [-2.552, 5.002, 23.098], [0.124, 3.665, 23.099], [-6.564, 3.669, 23.096], [-3.888, 2.331, 23.094], [-1.213, 0.993, 23.094], [-3.89, 9.019, 23.088], [-1.212, 7.68, 23.086], [1.462, 6.343, 23.088], [0.798, 1.661, 24.842], [-4.557, 4.339, 24.841], [-1.879, 3.0, 24.84], [3.472, 7.014, 24.833], [-1.88, 9.691, 24.832], [0.795, 8.35, 24.83], [2.131, 4.334, 24.839], [-3.22, 7.009, 24.837], [-0.542, 5.672, 24.836], [-5.221, 6.346, 26.124], [-2.547, 5.013, 26.116], [0.131, 3.672, 26.12], [-6.56, 3.665, 26.116], [-3.892, 2.33, 26.1], [-1.208, 0.988, 26.097], [-3.886, 9.015, 26.064], [-1.214, 7.678, 26.06], [1.465, 6.338, 26.075]]}, "structure_relaxed_in_r2scan": {"lattice_angstrom": [[4.013, 8.027, 0.0], [-8.027, 4.013, 0.0], [3.922, -2.226, 41.979]], "species": ["Nb", "Nb", "Nb", "Nb", "Nb", "Nb", "Nb", "Nb", "Nb", "N", "N", "N", "N", "N", "N", "N", "N", "N", "N", "N", "N", "N", "N", "N", "N", "N", "N", "Nb", "Nb", "Nb", "Nb", "Nb", "Nb", "Nb", "Nb", "Nb", "Nb", "Ge", "Nb", "Ge", "Ge", "Ge", "Ge", "Ge", "Ge", "Ge", "Ge", "Ge", "Ge", "Ge", "Ge", "Ge", "Ge", "Ge", "Ge", "Ge", "Ge", "Ge", "Ge", "Ge", "Ge", "Ge", "Ge", "Ge", "Ge", "Ge", "Ge", "Ge", "Ge", "Ge", "Ge", "Ge", "Ge", "Ge", "Ge", "Ge", "Ge", "Ge", "Ge", "Ge", "Ge", "Ge", "Ge", "Ge", "Ge", "Ge", "Ge", "Ge", "Ge", "Ge", "Ge", "Ge", "Ge", "Ge", "Ge", "Ge", "Ge", "Ge", "Ge", "Ge", "Ge", "Ge", "Ge", "Ge", "Ge", "Ge", "Ge", "Ge", "Ge", "Ge", "Ge", "Ge", "Ge", "Ge", "Ge", "Nb", "Nb", "Nb", "Nb", "Nb", "Nb", "Nb", "Nb", "Nb", "Nb", "N", "N", "N", "N", "N", "N", "N", "N", "N", "N", "N", "N", "N", "N", "N", "N", "N", "N", "Nb", "Nb", "Nb", "Nb", "Nb", "Nb", "Nb", "Nb", "Nb", "Cr", "Cr", "Cr", "Cr", "Cr", "Cr", "Cr", "Cr", "Cr", "Cr", "Cr", "Cr", "Cr", "Cr", "Cr", "Cr", "Cr", "Cr", "Nb", "Nb", "Nb", "Nb", "Nb", "Nb", "Nb", "Nb", "Nb", "N", "N", "N", "N", "N", "N", "N", "N", "N", "N", "N", "N", "N", "N", "N", "N", "N", "N", "Nb", "Nb", "Nb", "Nb", "Nb", "Nb", "Nb", "Nb", "Nb", "Cr", "Cr", "Cr", "Cr", "Cr", "Cr", "Cr", "Cr", "Cr", "Cr", "Cr", "Cr", "Cr", "Cr", "Cr", "Cr", "Cr", "Cr"], "cartesian_positions_angstrom": [[-5.799, 5.227, -14.217], [-0.45, 2.56, -14.19], [-3.124, 3.895, -14.179], [-3.152, 10.561, -14.208], [-0.448, 9.218, -14.196], [-1.78, 6.566, -14.169], [-4.465, 7.924, -14.176], [2.208, 7.876, -14.189], [0.898, 5.244, -14.17], [-5.14, 9.908, -14.006], [0.211, 7.227, -13.967], [-2.457, 8.566, -13.952], [-5.136, 3.212, -13.937], [-7.82, 4.565, -13.927], [-6.476, 7.238, -13.875], [-3.79, 5.906, -13.865], [-1.112, 4.555, -13.883], [-2.446, 1.883, -13.892], [-5.818, 5.211, -12.054], [-3.211, 10.53, -12.022], [-0.444, 9.159, -11.964], [2.187, 7.823, -11.902], [-1.767, 6.596, -11.864], [0.944, 5.294, -11.864], [-4.421, 7.995, -11.865], [-3.119, 3.889, -11.848], [-0.438, 2.56, -11.789], [-5.183, 3.18, -11.657], [-7.791, 4.54, -11.589], [-3.816, 5.926, -11.562], [-2.489, 1.85, -11.547], [-1.11, 4.562, -11.51], [-6.411, 7.246, -11.493], [-2.433, 8.59, -11.378], [-5.105, 9.938, -11.194], [0.234, 7.218, -11.238], [-3.508, 3.831, -9.601], [-5.603, 5.554, -9.477], [-0.208, 2.459, -9.503], [-1.875, 10.325, -9.269], [-4.228, 11.739, -9.102], [-1.303, 5.256, -9.031], [1.314, 9.374, -8.989], [1.524, 6.65, -8.906], [-5.912, 8.203, -8.791], [-2.038, 7.789, -8.722], [0.112, 4.135, -7.216], [-0.074, 8.138, -7.167], [-3.988, 7.951, -7.174], [-4.496, 3.998, -7.079], [-7.143, 3.974, -6.902], [-0.035, 10.072, -5.63], [-4.044, 5.984, -5.682], [-3.984, 9.993, -5.708], [0.009, 2.005, -5.756], [0.024, 6.092, -5.69], [2.007, 6.02, -4.257], [-2.007, 2.007, -4.257], [-2.007, 6.02, -4.257], [-2.007, 10.033, -4.257], [-6.02, 6.02, -4.257], [2.007, 8.027, -2.838], [-2.007, 4.013, -2.838], [-2.007, 8.027, -2.838], [-6.02, 4.013, -2.838], [-6.02, 8.027, -2.838], [-4.013, 8.027, -1.419], [0.0, 0.0, -1.419], [0.0, 4.013, -1.419], [0.0, 8.027, -1.419], [-4.013, 4.013, -1.419], [-4.013, 10.033, 0.0], [0.0, 2.007, 0.0], [0.0, 6.02, 0.0], [0.0, 10.033, 0.0], [-4.013, 6.02, 0.0], [-2.007, 6.02, 1.419], [-2.007, 10.033, 1.419], [-6.02, 6.02, 1.419], [2.007, 6.02, 1.419], [-2.007, 2.007, 1.419], [-2.007, 8.027, 2.838], [-6.02, 4.013, 2.838], [-6.02, 8.027, 2.838], [2.007, 8.027, 2.838], [-2.007, 4.013, 2.838], [0.0, 4.013, 4.257], [0.0, 8.027, 4.257], [-4.013, 4.013, 4.257], [-4.013, 8.027, 4.257], [0.0, 0.0, 4.257], [0.059, 5.994, 5.693], [-0.016, 10.044, 5.705], [-4.019, 6.009, 5.66], [-4.0, 10.031, 5.69], [-0.046, 2.029, 5.681], [-1.978, 5.954, 7.034], [-6.055, 5.975, 7.053], [-2.023, 10.086, 7.148], [-2.037, 2.096, 7.166], [2.068, 5.985, 7.187], [-1.882, 7.968, 8.408], [-5.748, 7.891, 8.533], [2.088, 8.064, 8.572], [-6.181, 4.079, 8.642], [-2.221, 4.135, 8.726], [-3.729, 7.58, 9.975], [0.047, 8.152, 9.932], [-4.251, 4.623, 10.166], [-0.095, 0.294, 10.321], [-0.888, 5.504, 10.515], [1.14, 3.661, 10.668], [-1.198, 2.624, 10.683], [-0.908, 10.283, 10.742], [-3.395, 9.839, 10.854], [1.592, 6.327, 11.075], [-3.236, 7.034, 12.604], [0.77, 1.705, 12.663], [-4.564, 4.308, 12.788], [0.762, 8.4, 12.854], [3.509, 7.044, 12.973], [-0.574, 5.705, 13.084], [-5.892, 8.316, 13.106], [-1.913, 9.711, 13.141], [-1.863, 3.009, 13.196], [1.472, 6.403, 13.287], [-5.188, 6.284, 13.289], [-1.267, 7.68, 13.284], [-2.637, 5.074, 13.358], [-6.539, 3.792, 13.369], [-1.209, 0.991, 13.376], [0.141, 3.65, 13.438], [-3.859, 2.372, 13.436], [-3.912, 8.905, 13.446], [0.774, 8.361, 15.299], [3.488, 6.986, 15.335], [-0.537, 5.649, 15.388], [2.116, 4.353, 15.4], [-4.56, 4.307, 15.434], [-1.896, 9.702, 15.404], [0.783, 1.678, 15.414], [-3.218, 7.031, 15.431], [-1.878, 3.029, 15.439], [-5.211, 6.319, 15.616], [-1.215, 7.671, 15.621], [-6.573, 3.724, 15.636], [-2.6, 5.054, 15.637], [-1.218, 0.972, 15.614], [-3.902, 8.979, 15.668], [0.147, 3.64, 15.689], [-3.875, 2.321, 15.664], [1.464, 6.39, 15.637], [0.792, 1.66, 17.438], [-4.561, 4.337, 17.444], [-1.881, 3.004, 17.425], [3.469, 7.01, 17.398], [-1.884, 9.694, 17.416], [0.788, 8.346, 17.389], [2.124, 4.341, 17.422], [-3.22, 7.015, 17.443], [-0.547, 5.678, 17.409], [-5.227, 6.343, 18.667], [-2.554, 5.009, 18.666], [0.124, 3.668, 18.669], [-6.567, 3.671, 18.66], [-3.892, 2.328, 18.661], [-1.213, 0.987, 18.653], [-3.888, 9.022, 18.661], [-1.212, 7.682, 18.653], [1.46, 6.35, 18.648], [0.789, 1.669, 20.407], [-4.557, 4.322, 20.41], [-1.881, 3.008, 20.411], [3.477, 7.0, 20.397], [-1.887, 9.695, 20.408], [0.788, 8.358, 20.389], [2.125, 4.342, 20.407], [-3.221, 7.02, 20.405], [-0.542, 5.659, 20.402], [-5.224, 6.339, 20.707], [-2.558, 5.016, 20.709], [0.126, 3.664, 20.717], [-6.568, 3.679, 20.706], [-3.886, 2.325, 20.707], [-1.215, 0.986, 20.693], [-3.892, 9.014, 20.707], [-1.211, 7.676, 20.693], [1.459, 6.355, 20.693], [0.791, 1.663, 22.75], [-4.559, 4.332, 22.748], [-1.88, 3.0, 22.742], [3.473, 7.01, 22.733], [-1.884, 9.69, 22.736], [0.791, 8.353, 22.726], [2.128, 4.336, 22.744], [-3.22, 7.015, 22.742], [-0.546, 5.668, 22.739], [-5.224, 6.34, 23.046], [-2.557, 5.008, 23.046], [0.126, 3.667, 23.054], [-6.566, 3.672, 23.047], [-3.887, 2.328, 23.043], [-1.216, 0.986, 23.035], [-3.892, 9.018, 23.04], [-1.21, 7.678, 23.029], [1.462, 6.35, 23.031], [0.793, 1.662, 24.793], [-4.558, 4.34, 24.793], [-1.882, 3.0, 24.78], [3.469, 7.012, 24.777], [-1.883, 9.689, 24.776], [0.795, 8.35, 24.77], [2.129, 4.334, 24.787], [-3.221, 7.011, 24.785], [-0.544, 5.672, 24.783], [-5.225, 6.343, 26.047], [-2.554, 5.013, 26.042], [0.13, 3.67, 26.048], [-6.563, 3.669, 26.04], [-3.897, 2.336, 26.022], [-1.207, 0.986, 26.016], [-3.891, 9.017, 26.0], [-1.217, 7.677, 25.98], [1.463, 6.336, 26.004]]}}], "notes_on_the_results": {"notes": ["the search could add or remove atoms at the chemical potentials given, as if from a reservoir, and the interface energy includes what that gained; had the two crystals been their only source, with pure elements left over, the same cells would give 2.75 J/m², or less if those elements reacted in turn"]}, "run_times": ["structure search with the learned potential PET-MAD, 3 runs (192 to 224 atoms): 905 to 1,295 s each on 16 vCPUs (AMD EPYC).", "r²SCAN relaxation in our DFT code (224 atoms): 574 s on 16 vCPUs (AMD EPYC).", "r²SCAN single point in our DFT code (224 atoms): 787 s on 60 vCPUs (AMD EPYC)."]}